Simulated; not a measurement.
{"formula": "C5H8N4O4", "space_group": "Cc", "property": "Bader charges", "method": {"name": "r²SCAN+rVV10, with Bader's analysis of the density", "program": "our DFT code", "known_error": "In our tests on over 100 crystals, our DFT code's and VASP's mean charges of an element differed by 0.01 e in the median, and by about 0.3 e at most, in perchlorates, where our DFT code's match a calculation with all the electrons."}, "notes": ["Sites are numbered by element in the order of the structure's list, and are given only where an element's atoms differ by 0.05 e or more.", "A Bader charge is not an oxidation state: in a salt it's usually smaller, and in an alloy it also counts how the atoms share the space.", "Our own script averages the atoms' charges, and gives any maximum of the density on a bond between two like atoms of a non-metal or metalloid to those atoms.", "The remaining notes are on the crystal's structure and ground state.", "In a crystal of molecules, the gap in r²SCAN+rVV10 was typically 35 to 45% narrower than by G₀W₀ in our tests."], "values": {"mean_charges_e": {"C": 1.41, "H": 0.42, "O": -1.25, "N": -1.34}, "charges_of_unlike_sites_e": {"C1": 2.03, "C2": 2.01, "C3": 1.54, "C4": 1.54, "C5": -0.07, "H1": 0.55, "H2": 0.55, "H3": 0.17, "H4": 0.11, "H5": 0.49, "H6": 0.49, "H7": 0.49, "H8": 0.49, "O1": -1.25, "O2": -1.29, "O3": -1.23, "O4": -1.23}, "mean_basin_volumes_Å3": {"C": 5.5, "H": 3.4, "O": 17.2, "N": 15.5}}, "structure": {"cell": {"a": 15.895, "b": 4.926, "c": 10.154, "beta": 109.42}, "sites": [["C", "4a", 0, 0.0168, 0], ["C", "4a", 0.1178, 0.3741, 0.8706], ["C", "4a", 0.2425, 0.4552, 0.0829], ["C", "4a", 0.2447, 0.0695, 0.9168], ["C", "4a", 0.2864, 0.2024, 0.0562], ["H", "4a", 0.126, 0.3197, 0.5138], ["H", "4a", 0.1319, 0.0791, 0.7387], ["H", "4a", 0.2841, 0.0544, 0.1362], ["H", "4a", 0.357, 0.2422, 0.0739], ["H", "4a", 0.3882, 0.4275, 0.8295], ["H", "4a", 0.3988, 0.2126, 0.4855], ["H", "4a", 0.4799, 0.2182, 0.8559], ["H", "4a", 0.4997, 0.1529, 0.6194], ["O", "4a", 0.0441, 0.4436, 0.7919], ["O", "4a", 0.0812, 0.0415, 0.5615], ["O", "4a", 0.2774, 0.3941, 0.6816], ["O", "4a", 0.2808, 0.116, 0.3757], ["N", "4a", 0.1591, 0.4894, 0.4925], ["N", "4a", 0.162, 0.1591, 0.838], ["N", "4a", 0.4494, 0.3667, 0.8925], ["N", "4a", 0.4615, 0.2737, 0.5422]], "relaxed_in": "r²SCAN+rVV10", "starting_structure": "a measured one from the Crystallography Open Database"}, "ground_state": {"method": "r²SCAN+rVV10", "program": "our DFT code", "energy_above_hull_meV_per_atom": 61, "magnetic_order": "none"}, "notes_on_the_results": {"notes": ["The remaining notes are on the crystal's structure and ground state.", "Its volume ends 7% smaller than in the measured structure from which it began. The calculation leaves out thermal and zero-point expansion."]}, "run_times": {"this_property": ["Our DFT code, r²SCAN+rVV10 single point with Bader charges (42 atoms, 108 k-points): 31 s on 16 vCPUs (AMD EPYC)."]}}